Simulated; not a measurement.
{"formula": "Bi4V2O11", "space_group": "P-1", "property": "Seebeck coefficient against doping and temperature", "of": {"carriers": "holes"}, "method": {"name": "Boltzmann equation at a constant relaxation time, on r²SCAN's bands with spin–orbit coupling", "program": "The DFT code and BoltzTraP2 26.3.1", "known_error": "In our only tests with gaps over 1 eV in r²SCAN, on three oxides and TiCoSb, whose gaps reach 2.2 eV, it fell short of all 14 measured coefficients, typically by a third."}, "notes": ["BoltzTraP2 interpolated the bands from 258 k-points that symmetry leaves distinct, and misses further points near the edges by about 1 meV.", "Each mass is that of one parabolic band with as many holes and the same conductivity or Seebeck coefficient.", "The values without an axis are for grains of all orientations side by side. In so low a symmetry the axes are the conductivity's principal ones, which are found anew at each doping and temperature.", "While one sign of carrier conducts, the coefficient depends on how the relaxation time changes with energy, and not on its length. The second set of values has scattering in proportion to the density of states, which in doped crystals missed measurements by more, nearly always falling short, and sometimes had the wrong sign.", "The highest power factor is sought among the dopings of 10¹⁷ to 10²¹ per cm³ that give the coefficient the carriers' own sign, and leave the Fermi level within 0.5 eV of the gap.", "Doping only moves the Fermi level in the static crystal's bands, which is crude at 10²¹ per cm³. Phonon drag and polarons are left out, and whether the crystal can be so doped or so heated isn't calculated."], "caution": "The crystal's structure or ground state is in some doubt; see the notes after the results.", "structure": {"cell": {"a": 5.675, "b": 5.665, "c": 8.167, "alpha": 72.41, "beta": 86.84, "gamma": 85.68}, "sites": [["Bi", "2i", 0.2508, 0.4685, 0.6642], ["Bi", "2i", 0.2617, 0.085, 0.346], ["V", "2i", 0.2283, 0.7528, 0.0264], ["O", "1a", 0, 0, 0], ["O", "2i", 0.0168, 0.7629, 0.4939], ["O", "2i", 0.1142, 0.4876, 0.1516], ["O", "2i", 0.3386, 0.7291, 0.8324], ["O", "2i", 0.4376, 0.8053, 0.1438], ["O", "2i", 0.4877, 0.2574, 0.4879]], "relaxed_in": "r²SCAN", "starting_structure": "a calculated one from the Alexandria database"}, "values": {"net_doping_per_cm3": [1e+18, 1e+19, 1e+20, 1e+21], "seebeck_coefficient_microvolt_per_K": {"300 K": [661, 463, 269, 102], "600 K": [742, 544, 346, 154], "900 K": [780, 582, 384, 188]}, "seebeck_coefficient_with_scattering_by_density_of_states_microvolt_per_K": {"300 K": [597, 399, 205, 37], "600 K": [690, 491, 294, 112], "900 K": [745, 546, 349, 160]}, "seebeck_coefficient_by_axis_microvolt_per_K": {"best conducting": {"300 K": [652, 454, 261, 99], "600 K": [736, 538, 340, 149], "900 K": [770, 572, 373, 175]}, "second": {"300 K": [679, 481, 286, 104], "600 K": [749, 551, 353, 158], "900 K": [793, 594, 396, 202]}, "third": {"300 K": [683, 485, 288, 112], "600 K": [761, 563, 365, 175], "900 K": [809, 611, 413, 220]}}, "conductivity_over_relaxation_time_1e18_per_ohm_m_s": {"300 K": [0.011, 0.11, 1.1, 8.4], "600 K": [0.007, 0.07, 0.68, 5.7], "900 K": [0.005, 0.05, 0.49, 4.3]}, "conductivity_over_relaxation_time_by_axis_1e18_per_ohm_m_s": {"best conducting": {"300 K": [0.022, 0.22, 2.1, 16], "600 K": [0.013, 0.13, 1.3, 11], "900 K": [0.0092, 0.092, 0.9, 7.8]}, "second": {"300 K": [0.0078, 0.078, 0.78, 7.0], "600 K": [0.0054, 0.054, 0.54, 4.6], "900 K": [0.004, 0.04, 0.4, 3.6]}, "third": {"300 K": [0.0028, 0.028, 0.28, 2.4], "600 K": [0.0021, 0.021, 0.21, 1.8], "900 K": [0.0017, 0.017, 0.16, 1.5]}}, "fermi_level_below_the_valence_band_top_eV": {"300 K": [-0.14, -0.08, -0.02, 0.07], "600 K": [-0.34, -0.22, -0.1, 0.03], "900 K": [-0.57, -0.39, -0.21, -0.02]}, "conductivity_mass_in_electron_masses": {"300 K": [2.6, 2.6, 2.6, 3.4], "600 K": [4.0, 4.0, 4.1, 4.9], "900 K": [5.7, 5.7, 5.8, 6.6]}, "seebeck_mass_in_electron_masses": {"300 K": [3.7, 3.7, 3.7, 3.7], "600 K": [3.4, 3.4, 3.4, 3.2], "900 K": [3.1, 3.1, 3.1, 2.9]}, "highest_power_factor_over_relaxation_time_1e10_W_per_m_K2_s": {"300 K": 10, "600 K": 14, "900 K": 15}, "doping_at_that_power_factor_per_cm3": {"300 K": 4e+20, "600 K": 7e+20, "900 K": 9e+20}, "seebeck_coefficient_at_that_power_factor_microvolt_per_K": {"300 K": 158, "600 K": 188, "900 K": 194}, "gap_of_these_bands_eV": 2.39}, "ground_state": {"method": "r²SCAN", "program": "dft", "energy_above_hull_meV_per_atom": 11, "magnetic_order": "none"}, "notes_on_the_results": {"notes": ["The bands have a gap of 2.39 eV, against a gap of 2.47 eV without spin–orbit coupling.", "Within 0.3 eV of their top, the valence bands have maxima at the zone-boundary point k = (0.5, 0, 0) (one valley) and at a point near k = (−0.35, 0.36, 0.15) (2 valleys, 0.19 eV lower). Here k is in the reciprocal axes of the conventional cell. Valleys with a barrier of under 15 meV between them count as one.", "The remaining notes are on the crystal's structure and ground state.", "Such an estimate is often off by about 10 meV per atom. The estimate rests on a structure that a learned potential relaxed, and DFT didn't.", "Another structure of this formula, one from the Materials Project in space group P2_1/c, lies 5 meV per atom below the crystal.", "Without spin–orbit coupling, a wide gap in r²SCAN of an oxide of Bi is typically within about 10% of the measured edge of absorption."]}, "run_times": {"this_property": ["r²SCAN+SOC single point with band energies, 2 runs (17 atoms, 48 k-points): 41 s (bands at 99 k-points) and 83 s (bands at 191 k-points) on 16 vCPUs (AMD EPYC).", "BoltzTraP2, band interpolation and Boltzmann transport (17 atoms, 13 bands, 258 irreducible k-points): 4 s on 4 vCPUs (AMD EPYC).", "BoltzTraP2, band interpolation and search for valleys (17 atoms, 13 bands, 258 irreducible k-points): 2 s on 4 vCPUs (AMD EPYC).", "Together these used 33 vCPU-minutes."]}}